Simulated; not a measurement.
{"formula": "SrCa8Sb6", "space_group": "R-3", "property": "large polarons", "method": {"name": "r²SCAN+rVV10, by Fröhlich's model and Feynman's solution of it, from the band masses, the Born charges and the vibrations at Γ, with the response to a field in r²SCAN", "program": "dft", "known_error": "In our tests on six simple semiconductors and halides, the electrons' coupling lay within 20% of the value that follows from measurements in five (listed by Devreese, arXiv:cond-mat/0004497) and was half of it in CuCl (whose measured phonon we took from memory), and holes, edges of d or f bands and compounds of Pb, Bi or Po weren't tested."}, "notes": ["Spin–orbit coupling is left out. Where an edge is made of the levels of Sb, other than s levels, it can change that carrier's mass severalfold, and the other values change with the mass.", "Masses are in electron masses, at the polar phonons' energy from each band edge, and α is the Fröhlich coupling. The model leaves out short-range forces, which can trap a carrier whatever its α.", "Here k is in the reciprocal vectors of the cell that is given.", "The remaining notes are on the crystal's structure and ground state.", "The gap in r²SCAN+rVV10 is typically 20 to 30% too narrow, by our tests."], "caution": "Some of these results are doubtful; see the notes after them.", "structure": {"cell": {"a": 8.846, "c": 22.796}, "sites": [["Sr", "3a", 0, 0, 0], ["Ca", "6c", 0, 0, 0.3331], ["Ca", "18f", 0.0011, 0.3322, 0.1151], ["Sb", "18f", 0.0009, 0.3378, 0.924]], "relaxed_in": "r²SCAN+rVV10", "starting_structure": "a calculated one from the Alexandria database"}, "values": {"electron_frohlich_coupling": null, "electron_polaron_binding_meV": null, "electron_polaron_mass_m_e": null, "hole_frohlich_coupling": 1.12, "hole_polaron_binding_meV": 26, "hole_polaron_mass_m_e": 0.59, "mean_longitudinal_polar_phonon_meV": 23}, "ground_state": {"method": "r²SCAN+rVV10", "program": "dft", "energy_above_hull_meV_per_atom": 25, "magnetic_order": "none"}, "notes_on_the_results": {"notes": ["ε∞ is 7.50 and ε₀ is 13.8, and 1/ε∞ − 1/ε₀, as a mean over directions, is 0.0605. The longitudinal polar modes that screen most lie between 17 and 28 meV.", "Electrons, at the zone-boundary point k = (0, 0.5, 1): the conductivity mass is 0.61, and α uses ⟨√m⟩² = 0.64. Summed over the polar modes, α is 1.19, and with a mean phonon of 23 meV the length √(ħ/2mω) is 16.1 Å. The polaron is bound by 27.7 meV, and its mass is 0.77. None of these numbers for the electrons counts as a value, since in r²SCAN+rVV10 another valley at a point near k = (0, 0, 1), or a flat stretch of the band, lies within 0.05 eV of their edge, and the model leaves that out.", "Holes, at Γ: the conductivity mass is 0.44, and α uses ⟨√m⟩² = 0.59. Summed over the polar modes, α is 1.12, and with a mean phonon of 23 meV the length √(ħ/2mω) is 16.7 Å. The polaron is bound by 26.4 meV, and its mass is 0.59. With the band's anisotropy, the coupling is taken to add to the polaron's mass as α = 1.59 would in a round band. By direction and band, the masses run from about 0.18 to 1.4 or more, so one mass stands for them only roughly.", "With so narrow a calculated gap, ε∞ and a light band's mass can be far off, and the polarons' values with them."]}, "run_times": {"this_property": ["r²SCAN+rVV10 finite-difference Γ-point phonons with their ground state (15 atoms, 3×3×3 k-mesh): 2.0 min on 16 vCPUs (Intel Xeon).", "r²SCAN DFPT permittivity and Born charges with their ground state (15 atoms, 3×3×3 k-mesh, further k-points of its own for the field's response): 24 s on 16 vCPUs (AMD EPYC).", "r²SCAN+rVV10 single point with band energies, 2 runs (15 atoms, 25 k-points): 42 s (bands at 77 k-points) and 50 s (bands at 189 k-points) on 16 vCPUs (Intel Xeon).", "r²SCAN+rVV10 single point with band energies, 2 runs (15 atoms, 25 k-points, bands at 7 k-points): 16 to 24 s each on 4 vCPUs (Intel Xeon).", "Together these used 65 vCPU-minutes."]}}